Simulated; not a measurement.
{"subject": "Segregation of As as an interstitial, at charge 0, to the Σ7 (321)[-111] symmetric tilt boundary of Si (diamond)", "series": ["Guests as interstitials at the Σ7 (321)[-111] symmetric tilt boundary of Si (diamond), in which the guest or its charge changes", "As as an interstitial, at charge 0, at the grain boundaries of Si (diamond), in which the boundary changes"], "method": "Plane-wave PAW r²SCAN, at a cutoff of 390 eV, with no spin–orbit coupling, zero-point energy or entropy. The periodic cell has 252 sites and one guest for every 1.66 nm² of the boundary, 12.2 Å from its images. Its size is fixed, and its second boundary is 15.3 Å away. The learned potential PET-MAD proposed forms at the boundary from 90 starts. r²SCAN relaxed 5 of those forms, mostly the likeliest to be lowest, and then 3 distortions of its lowest. The perfect crystal, in a cell of 216 sites, was searched likewise. Throughout, the perfect crystal included, the guest is an added atom. It may prefer another sort of site, which isn't compared here. A guest beside a vacancy wasn't tried, and a large one may lie lower there. Relaxations ran to 0.015 eV/Å, looser than the program's default, on 3 k-points with a Gaussian smearing of 0.01 eV. Each energy is a single point, with a search for lower electronic states, extrapolated to no smearing. The other cells' meshes are about as dense. The other methods are such single points on r²SCAN's lowest structures, scaled to their own volume of Si: HSE06 (300 eV, lengths × 0.999), DD-PBE0 (300 eV, lengths × 1.0024) and PBEsol (300 eV, lengths × 0.9978). DD-PBE0 is the dielectric-dependent hybrid, with 8.5% of exact exchange, from r²SCAN's ε∞ of the crystal. The hybrids' search is the program's lighter one, without its test of stability. Levels are one-electron energies, averaged over the k-points and counted from the perfect crystal's valence edge in the same method. Up to four near the gap are listed, if they lie in it or have a fifth of their weight near the guest. Neighbours are an element's atoms up to 1.25 times as far as its nearest. A Bader charge is left out where the program warned that the basins are ill-defined. A segregation energy is a form's energy less that of the guest's lowest form in the perfect crystal, so a negative one means that the boundary binds it. Whether the guest would dissolve or precipitate isn't tested.", "known_errors": "In our tests on 11 cases in semiconductors, twice the area moved the lowest segregation energy by 0.02 eV on average (5% of the mean size, and at most 0.15 eV). Harder searches on other potentials found a form over 0.05 eV lower, in the bulk or at the boundary, in none of 20 random cases.", "lab_check": "Too few measurements could be compared to pass or fail our segregation energies in semiconductors. The mean error of r²SCAN was 0.62 eV for 3 enthalpies in polycrystalline Si (52% of their size, with all of ours too weakly bound). The median of three of our higher-energy boundaries stood for a polycrystal.", "clean_boundary": {"method": "r²SCAN", "crystal": "diamond", "sigma": 7, "disorientation_deg": 38.21, "energy_J_m2": 0.729, "excess_volume_A": 0.06, "work_of_separation_J_m2": 2.62, "roomiest_hole_radius_A": 2.76, "roomiest_hole_radius_in_the_bulk_A": 2.36, "repeat_in_coincidence_cells": 1, "found_by": "A search of 673 trials on interatomic potentials, ranked by the learned PET-MAD, varied the grains' slide, the boundary's number of atoms and its repeat, at the crystal's composition. r²SCAN relaxed the lowest candidates, and this is the lowest of those that ended soundly, or the simplest that ties with it."}, "gap_of_the_perfect_crystal_eV": {"r²SCAN": 0.77, "HSE06": 1.13, "DD-PBE0": 0.99, "PBEsol": 0.47}, "in_the_perfect_crystal": [{"form": "interstitial", "r²SCAN": {"nearest_site_of_the_clean_cell_A": 1.5, "guest_to_neighbours_A": {"Si": [2.27, 2.27, 2.71, 2.81, 2.82]}, "guest_Voronoi_volume_A3": 19.9, "largest_move_of_the_host_A": 0.9, "guest_Hirshfeld_moment_muB": 0.35, "cell_moment_muB": 1.0, "levels": [{"eV": 0.02, "filling": 1.0, "share_on_the_guest": 0.26, "share_within_3.2_A": 0.51}, {"eV": 0.56, "filling": 0.0, "share_on_the_guest": 0.25, "share_within_3.2_A": 0.47}]}, "HSE06": {"guest_Hirshfeld_moment_muB": 0.37, "levels": [{"eV": -0.09, "filling": 1.0, "share_on_the_guest": 0.04, "share_within_3.2_A": 0.22}, {"eV": 0.11, "filling": 1.0, "share_on_the_guest": 0.28, "share_within_3.2_A": 0.54}, {"eV": 0.93, "filling": 0.0, "share_on_the_guest": 0.25, "share_within_3.2_A": 0.47}]}, "DD-PBE0": {"guest_Hirshfeld_moment_muB": 0.33}, "PBEsol": {"guest_Hirshfeld_moment_muB": 0.28}}, {"form": "interstitial", "note": "An electron or hole lies mostly in the host's states.", "r²SCAN": {"nearest_site_of_the_clean_cell_A": 2.25, "guest_to_neighbours_A": {"Si": [2.43, 2.43, 2.44, 2.44, 2.44, 2.44]}, "guest_Voronoi_volume_A3": 16.9, "largest_move_of_the_host_A": 0.18, "guest_Bader_charge_e": -0.62, "guest_Hirshfeld_moment_muB": 0.0, "levels": [], "above_the_lowest_eV": 0.56}}], "at_the_boundary": [{"form": "interstitial, on the plane", "such_places_per_nm2": 1.8, "r²SCAN": {"nearest_site_of_the_clean_cell_A": 1.84, "guest_to_neighbours_A": {"Si": [2.31, 2.31, 2.39]}, "guest_Voronoi_volume_A3": 22.1, "largest_move_of_the_host_A": 0.95, "guest_Hirshfeld_moment_muB": 0.02, "cell_moment_muB": 1.0, "levels": [], "segregation_energy_eV": -3.53}, "HSE06": {"guest_Hirshfeld_moment_muB": 0.02, "levels": []}, "DD-PBE0": {"guest_Hirshfeld_moment_muB": 0.02}, "PBEsol": {"guest_Hirshfeld_moment_muB": 0.02}}, {"form": "on a site of Si, whose atom it has pushed into a hole, 1.2 Å from the plane", "such_places_per_nm2": 1.8, "r²SCAN": {"site_without_the_guest": {"neighbours": "4 Si at a mean 2.42 Å", "Voronoi_volume_A3": 22.9}, "guest_off_that_site_A": 0.54, "guest_to_neighbours_A": {"Si": [2.35, 2.37, 2.38, 2.42]}, "guest_Voronoi_volume_A3": 20.6, "largest_move_of_the_host_but_for_the_pushed_atom_A": 1.01, "guest_Hirshfeld_moment_muB": 0.0, "cell_moment_muB": 1.0, "levels": [{"eV": 0.05, "filling": 1.0, "share_on_the_guest": 0.04, "share_within_3.2_A": 0.33}, {"eV": 0.06, "filling": 1.0, "share_on_the_guest": 0.03, "share_within_3.2_A": 0.27}], "segregation_energy_eV": -2.55}}, {"form": "interstitial, on the plane", "such_places_per_nm2": 1.8, "r²SCAN": {"nearest_site_of_the_clean_cell_A": 1.48, "guest_to_neighbours_A": {"Si": [2.34, 2.36, 2.36]}, "guest_Voronoi_volume_A3": 21.9, "largest_move_of_the_host_A": 1.2, "guest_Hirshfeld_moment_muB": 0.01, "cell_moment_muB": 1.0, "levels": [{"eV": 0.26, "filling": 1.0, "share_on_the_guest": 0.01, "share_within_3.2_A": 0.27}, {"eV": 0.72, "filling": 0.0, "share_on_the_guest": 0.01, "share_within_3.2_A": 0.25}], "segregation_energy_eV": -2.43}}], "lowest_form": {"segregation_energy_eV": {"r²SCAN": -3.53, "HSE06": -3.47, "DD-PBE0": -3.21, "PBEsol": -2.84}, "agreement": "The methods agree on the sign. In r²SCAN, HSE06, DD-PBE0 and PBEsol the boundary binds the guest. They span 0.69 eV, or 20% of the largest."}, "structure": {"about": "The lowest form at the boundary, relaxed in r²SCAN, in Å, from the guest outwards. The boundary is normal to z.", "cell": [[12.573, -5.88, 0.0], [3.143, 11.761, 0.0], [0.0, 0.0, 30.667]], "atoms": "As 0.00 0.00 0.00; Si -0.74 -1.32 -1.75; Si -0.85 -0.87 1.97; Si 2.35 -0.21 -0.42; Si 0.01 0.44 -3.08; Si -0.75 2.48 -2.08; Si -0.08 0.93 3.22; Si 0.03 3.52 -0.05; Si 3.12 1.34 1.10; Si 2.35 0.29 -2.77; Si -3.02 -1.35 -1.57; Si -0.77 3.00 2.21; Si -3.21 -0.86 1.89; Si 0.03 -2.94 2.51; Si 3.05 -2.42 0.05; Si 2.26 0.84 3.20; Si -3.92 0.72 -1.01; Si 0.06 -3.43 -2.29; Si 2.34 3.39 0.29; Si -3.98 1.23 1.23; Si 2.35 -2.93 2.27; Si -3.12 2.58 -2.13; Si -3.87 -2.44 0.31; Si 2.40 -3.41 -2.04; Si -0.84 -4.65 1.23; Si -3.11 3.02 2.36; Si 3.11 -1.28 3.79; Si 3.15 -1.77 -3.58; Si -0.78 0.00 -5.20; Si -0.79 -5.17 -1.01; Si -0.86 0.47 5.38; Si 0.00 4.11 -3.62; Si -3.15 -4.50 1.09; Si -3.91 -1.76 -3.67; Si 3.20 2.00 -4.21; Si 5.43 1.19 1.19; Si 5.63 0.83 -1.05; Si 3.31 4.53 -1.50; Si -4.00 -1.31 4.00; Si -0.85 -3.40 4.64; Si 0.09 5.84 -0.74; Si -0.77 -3.84 -4.42; Si 5.39 -2.43 0.30; Si -3.12 -0.02 -5.04; Si -0.04 4.61 3.77; Si 2.37 4.11 -3.61; Si 3.11 2.49 4.63; Si 3.08 5.00 1.82; Si -3.91 4.64 -1.15; Si -3.89 2.11 -4.31; Si 0.02 -2.13 -5.82; Si -6.19 0.00 -0.75; Si -3.20 0.44 5.34; Si -0.06 -1.67 6.02; Si 2.31 4.58 3.96; Si -4.01 4.97 1.38; Si -3.97 2.53 4.53; Si 6.23 -0.89 1.83; Si -6.32 1.42 1.07; Si -3.12 -3.88 -4.29; Si -3.22 -3.42 4.62; Si 2.37 -2.18 -5.76; Si -6.20 -2.30 -0.02; Si 2.30 -1.71 5.97; Si 3.05 -5.09 2.94; Si 6.34 -1.32 -1.52; Si 0.04 1.66 -6.61; Si 5.51 -1.77 -3.64; Si -0.82 6.18 -2.86; Si 5.45 -1.30 3.96; Si 3.16 -5.51 -2.73; Si -0.77 3.71 -5.80; Si 2.40 1.58 -6.42; Si -0.05 2.13 6.80; Si 2.28 -6.78 1.39; Si 6.44 2.66 -2.14; Si -0.84 4.18 5.95; Si 5.56 2.12 -4.28; Si 6.29 3.00 2.33; Si -6.26 -1.76 -3.65; Si -0.92 6.71 3.14; Si 2.31 2.07 6.79; Si -6.34 -1.28 3.78; Si -3.15 6.26 -2.72; Si 5.47 2.53 4.53; Si -3.13 3.78 -5.76; Si 2.45 -7.11 -1.14; Si -0.05 -5.48 5.37; Si 0.02 -5.97 -5.06; Si -6.25 2.01 -4.28; Si 3.17 -0.50 -7.20; Si 2.29 -5.48 5.19; Si -7.08 -2.87 2.17; Si -6.94 -3.33 -2.04; Si -3.20 4.22 5.96; Si -3.25 6.72 2.88; Si 5.38 -5.06 3.13; Si 6.30 -0.02 -4.99; Si 3.09 -0.05 7.44; Si 2.36 -5.93 -4.97; Si 6.24 0.44 5.31; Si -6.34 2.47 4.59; Si -3.92 -0.46 -7.20; Si 3.09 -3.80 6.68; Si 5.48 -5.58 -2.87; Si 3.16 -4.27 -6.47; Si -0.78 -2.55 -7.98; Si -0.85 -2.10 8.19; Si -3.99 0.01 7.51; Si -3.92 5.85 -4.95; Si -3.92 -4.30 -6.47; Si -3.99 -3.82 6.77; Si -3.13 -2.59 -7.89; Si -0.77 1.23 -8.78; Si 0.02 5.38 -7.23; Si -3.20 -2.12 8.19; Si 5.52 -0.46 -7.17; Si -3.99 6.30 5.15; Si 3.16 3.26 -7.89; Si -0.84 1.71 8.97; Si -3.13 1.24 -8.61; Si 5.45 0.00 7.48; Si 2.37 5.38 -7.22; Si -7.06 -2.18 -5.80; Si -7.14 -1.70 5.95; Si -0.05 5.83 7.45; Si -3.92 3.35 -7.93; Si 0.02 -0.88 -9.44; Si 5.45 -3.82 6.75; Si 5.52 -4.29 -6.45; Si 3.09 3.75 8.22; Si -6.27 -0.50 -7.23; Si -0.84 -5.91 7.53; Si -0.05 -0.40 9.61; Si -3.21 1.72 8.93; Si 2.38 -0.93 -9.39; Si -6.34 -0.05 7.44; Si 0.01 -4.66 -8.62; Si -3.99 3.80 8.15; Si -0.06 -4.18 8.93; Si 2.31 -0.48 9.61; Si 2.30 -4.20 8.89; Si 3.09 -7.56 5.98; Si 2.37 -4.67 -8.69; Si 5.51 3.34 -7.94; Si 3.16 -7.99 -5.77; Si -3.13 7.48 -6.49; Si 6.30 -2.59 -7.87; Si 6.23 -2.12 8.18; Si 5.44 3.78 8.17; Si 0.02 2.89 -10.26; Si -0.77 4.95 -9.42; Si 2.36 2.83 -10.06; Si 6.30 1.23 -8.60; Si -3.21 7.96 6.68; Si -0.04 3.35 10.47; Si 6.23 1.70 8.92; Si -0.84 5.40 9.61; Si 3.17 -3.01 -10.20; Si -3.13 5.00 -9.42; Si 2.31 3.32 10.39; Si 3.10 -2.55 10.41; Si -3.93 -3.03 -10.05; Si 3.14 0.75 -10.84; Si -3.98 -2.55 10.37; Si -3.92 0.83 -10.77; Si -3.20 5.47 9.59; Si 3.07 1.17 11.08; Si -0.80 -1.32 -11.59; Si -7.05 -0.93 -9.41; Si -0.83 -0.81 11.77; Si 5.50 -3.03 -10.04; Si -4.01 1.29 11.10; Si 3.09 -6.29 9.60; Si -3.92 7.09 -8.70; Si -3.15 -1.28 -11.39; Si -0.77 -5.07 -10.77; Si -7.13 -0.48 9.61; Si 5.45 -2.56 10.36; Si 3.16 -6.76 -9.42; Si -0.86 -4.60 11.10; Si 5.51 0.82 -10.76; Si -3.20 -0.81 11.74; Si -3.99 7.57 8.89; Si -6.27 -3.01 -10.21; Si -3.14 -5.11 -10.84; Si 5.43 1.28 11.09; Si -3.22 -4.69 11.06; Si -6.33 -2.55 10.41; Si -6.29 0.77 -10.83; Si 3.14 4.58 -11.39; Si 0.09 -3.42 -12.21; Si -0.74 2.46 -12.50; Si -6.36 1.19 11.06; Si -3.06 2.47 -12.22; Si -0.01 -2.90 12.50; Si -0.83 2.92 12.67; Si -3.94 4.56 -11.58; Si 6.28 -1.29 -11.39; Si 2.41 -3.43 -12.46; Si 3.09 5.06 11.75; Si -0.05 0.27 -13.16; Si 2.32 -2.97 12.64; Si 2.28 0.26 -12.99; Si -3.15 2.99 12.50; Si 6.23 -0.82 11.74; Si -0.08 0.79 13.34; Si -3.97 5.07 11.76; Si 2.28 0.71 13.25; Si 2.32 -6.70 11.76; Si 2.34 -7.20 -11.58; Si 6.37 2.47 -12.20; Si -3.93 -1.71 -13.51; Si 6.28 2.98 12.50; Si 2.36 4.16 -13.50; Si -0.87 6.15 -12.99; Si 3.17 -1.70 -13.96; Si -4.13 -1.23 13.83; Si 0.02 4.20 -13.97; Si 3.02 -1.34 14.21; Si 3.14 2.07 -14.10; Si 3.06 -5.09 13.33; Si 3.09 -5.61 -13.15; Si 5.50 -1.71 -13.51; Si 2.16 4.64 13.84; Si -7.11 -2.97 12.64; Si -0.83 -3.99 -14.24; Si -0.87 6.61 13.24; Si -0.91 -2.58 14.61; Si 5.30 -1.23 13.83; Si -3.20 6.15 -13.16; Si 3.10 2.59 14.33; Si -3.97 1.90 -14.24; Si -0.12 4.56 14.22; Si -3.15 -3.80 -14.10; Si -3.18 -3.28 14.33; Si 5.42 -5.62 -12.99; Si 5.42 -5.16 13.24; Si -3.22 6.67 13.32; Si -0.86 -0.28 15.31; Si 5.46 1.90 -14.23; Si -3.17 -0.13 -15.03; Si -6.27 -1.69 -13.96; Si -3.88 8.33 -12.47; Si -4.06 3.31 14.61; Si -6.29 2.07 -14.10; Si -6.41 -1.33 14.21; Si -6.33 2.59 14.33; Si 5.37 3.30 14.61; Si -0.02 -6.01 -15.03; Si 6.26 -0.13 -15.03; Si 2.28 -6.16 15.31; Si -4.01 5.61 15.31"}, "run_times": ["relaxations with the learned potential PET-MAD, which propose the guest's sites, 2 runs (216 to 252 atoms): 266 to 1,010 s each on 16 vCPUs (AMD EPYC).", "r²SCAN relaxation, 17 runs (216 to 252 atoms): 84 to 963 s each on 8 vCPUs (AMD EPYC, Intel Xeon).", "r²SCAN relaxation, in which at least one calculation stopped for want of memory, 8 runs: 162 to 256 s each on 8 vCPUs (AMD EPYC).", "r²SCAN relaxation, 8 runs (217 to 253 atoms): 354 to 2,999 s each on 16 vCPUs (AMD EPYC, Intel Xeon).", "r²SCAN single point, with a search for lower electronic states, in the DFT code, 3 runs (216 to 253 atoms): 13 to 30 s each on one H200.", "r²SCAN relaxation, 4 runs (217 atoms): 38 to 52 s each on one H200.", "r²SCAN relaxation, 4 runs (217 to 253 atoms): 37 to 69 s each on one H100.", "r²SCAN single point, with a search for lower electronic states, in the DFT code, 3 runs (217 to 253 atoms): 24 to 35 s each on one H100.", "r²SCAN band edges of the perfect crystal (2 atoms): 3 s on 16 vCPUs (AMD EPYC).", "HSE06 stresses of the perfect crystal, for its lattice, in the DFT code (2 atoms): 7 s on 16 vCPUs (AMD EPYC).", "HSE06 single point, with a search for lower electronic states, in the DFT code, 2 runs (217 to 252 atoms): 29 to 30 s each on one H200.", "HSE06 single point, with a search for lower electronic states, in the DFT code, 2 runs (216 to 253 atoms): 27 to 33 s each on one H100.", "HSE06 band edges of the perfect crystal (2 atoms): 5 s on 16 vCPUs (AMD EPYC).", "r²SCAN electronic permittivity of the perfect crystal (2 atoms): 3 s on 16 vCPUs (AMD EPYC).", "DD-PBE0 stresses of the perfect crystal, for its lattice, in the DFT code (2 atoms): 12 s on 16 vCPUs (AMD EPYC).", "DD-PBE0 single point, with a search for lower electronic states, in the DFT code (217 atoms): 27 s on one H200.", "DD-PBE0 single point, with a search for lower electronic states, in the DFT code, 3 runs (216 to 253 atoms): 33 to 38 s each on one H100.", "DD-PBE0 band edges of the perfect crystal (2 atoms): 5 s on 16 vCPUs (AMD EPYC).", "PBEsol stresses of the perfect crystal, for its lattice, in the DFT code (2 atoms): 3 s on 16 vCPUs (AMD EPYC).", "PBEsol single point, with a search for lower electronic states, in the DFT code, 4 runs (216 to 253 atoms): 215 to 1,175 s each on 8 vCPUs (AMD EPYC, Intel Xeon).", "PBEsol band edges of the perfect crystal (2 atoms): 3 s on 16 vCPUs (AMD EPYC).", "r²SCAN single point, with a search for lower electronic states, in the DFT code (252 atoms): 198 s on 16 vCPUs (AMD EPYC)."]}